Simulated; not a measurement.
{"formula": "VCrC2", "space_group": "R-3m", "property": "altermagnetism and spin splitting", "method": {"name": "r²SCAN", "program": "dft", "known_error": "Its classing of a given order agreed with a second analysis for all 137 antiferromagnets in our tests, so it is as sure as the calculated order and structure."}, "notes": ["The remaining notes are on the crystal's structure and ground state.", "r²SCAN puts the magnetic metals Cr, Fe and Co too low in energy beside many of their compounds, so one that has been made can seem unstable, most of all where that element is among its competing phases.", "r²SCAN can give a metal moments that are too large, or that the real one lacks, and can choose the wrong order."], "caution": "The crystal's structure or ground state is in some doubt; see the notes after the results.", "values": {"is_altermagnet": false, "largest_spin_moment_within_a_sphere_μB": 1.74}, "structure": {"cell": {"a": 2.942, "c": 14.217}, "sites": [["V", "3a", 0, 0, 0], ["Cr", "3b", 0, 0, 0.5], ["C", "6c", 0, 0, 0.2504]], "relaxed_in": "r²SCAN", "starting_structure": "a calculated one from the Alexandria database"}, "ground_state": {"method": "r²SCAN", "program": "dft", "energy_above_hull_meV_per_atom": 93, "magnetic_order": "antiferromagnetic"}, "notes_on_the_results": {"notes": ["In the calculated order, spins are opposed in 2/3 of the Cr–Cr pairs at 2.94 Å. The real crystal's pattern can be another.", "It isn't an altermagnet, since a translation takes one spin's atoms to the other's, which makes the two spins' bands the same at every k-point. None of the orders that were searched is one.", "The remaining notes are on the crystal's structure and ground state.", "In its magnetic order, a distortion strains the crystal by up to 1.0%, which is averaged out in the structure that is given."]}}